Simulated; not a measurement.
{"formula": "CsScMo2O8", "space_group": "P-3m1", "property": "point defect", "of": {"defect": "Tb on Sc's site"}, "method": {"name": "HSE06 supercell at one k-point, with the atoms held where r²SCAN left them after a search in PBEsol, and corrected for its size, with the 4f electrons of Tb held in the core, as many as Tb³⁺ has", "program": "VASP 6.6.1, with our DFT code for the band gap and the permittivities, and pydefect 0.10.1 for the correction", "known_error": "This sort of defect wasn't checked systematically, but donors' levels deeper than 0.1 eV were 0.3 eV from measured ones on average, and anion vacancies' 0.5 eV; any level at which the 4f shell of Tb gains or loses an electron is missing, and so is any charge that needs one."}, "notes": ["Charges from +2 to −2 were calculated, in a supercell of 48 atoms whose images lie 10.0 Å apart. There, at one mean-value k-point, away from Γ, VASP relaxed 16 defect structures with PBEsol, and then, with r²SCAN, the best at each charge that the defect held. A relaxation stops, often at its first step in the second functional, once it is predicted to gain under 4 meV more in the first or 8 meV in the second, and that gain is counted. One that runs out of steps may have up to 50 meV left. The size correction (after Kumagai and Oba) uses a static permittivity of 5.5 to 8.4 by axis.", "An electron that might trap itself beside it wasn't sought.", "The remaining notes are on the crystal's structure and ground state.", "In a wide-gap oxide of Ti, V, Nb, Ta, Mo or W, the gap in r²SCAN is typically 0 to 15% below the measured edge of absorption, by our tests."], "caution": "Some of these results are doubtful; see the notes after them.", "structure": {"cell": {"a": 5.837, "c": 8.083}, "sites": [["Cs", "1a", 0, 0, 0], ["Sc", "1b", 0, 0, 0.5], ["Mo", "2d", "1/3", "2/3", 0.2777], ["O", "2d", "1/3", "2/3", 0.0646], ["O", "6i", 0.1662, 0.8338, 0.3464]], "relaxed_in": "r²SCAN", "starting_structure": "a calculated one from the Materials Cloud three-dimensional crystals database, as copied in the data set Massive Atomic Diversity"}, "values": {"stable_charges": null, "transition_levels": null}, "ground_state": {"method": "r²SCAN", "program": "our DFT code", "energy_above_hull_meV_per_atom": 0, "magnetic_order": "none"}, "notes_on_the_results": {"notes": ["VASP then ran HSE06 on two of the defect's structures and on the perfect cell, with the atoms held. Those are the states that were stable in r²SCAN or might become so, and the hybrid hasn't tested any other charge. The valence-band top is the perfect cell's highest level, moved by r²SCAN's step from its k-point to the true top, and the gap of 5.2 eV is HSE06's by our DFT code.", "Its levels in HSE06 aren't settled, since the study in r²SCAN, with self-interaction taken out, traps a hole on it, and the hybrid binds it less than that study does, and by under 0.6 eV if at all, on a structure from that study.", "Counting from the valence-band top, the study from r²SCAN's energies, in the same gap, has (+1/0) at 0.75 eV. That study's energy at a charge of +1 isn't plain r²SCAN's, whose self-interaction tends to spread a carrier. The trapped hole's energy is taken from its orbital, as calculated in the same structure without that carrier. Not all of that study's levels are settled.", "These further numbers aren't settled. By HSE06's own states, at +1 and 0, (+1/0) lies 0.26 eV above the valence-band top."]}, "run_times": {"this_property": ["Our DFT code, r²SCAN single point (12 atoms, 48 k-points): 6 s on 4 vCPUs (AMD EPYC).", "Our DFT code, HSE06 single point (12 atoms, 36 k-points): 18 s on 16 vCPUs (AMD EPYC).", "Our DFT code, r²SCAN single point with band energies (12 atoms, 100 k-points, bands at 4 k-points): 7 s on 4 vCPUs (AMD EPYC).", "Our DFT code, r²SCAN DFPT Γ-point phonons, permittivity and Born charges with their ground state (12 atoms, 48 k-points, further k-points of its own for the field's response): 25 s on 16 vCPUs (AMD EPYC).", "pydefect, finite-size charge corrections, 18 runs: 2 to 4 s each on 4 vCPUs, summing to 39 s.", "Its runs, timed or not, include those on the perfect crystal, and the semilocal search for the defect's structures."]}}